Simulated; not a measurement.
{"property": "formation energy and charge levels of a defect in a 2D semiconductor or insulator", "host": "monolayer WSe₂ (2H) under 4% biaxial tension", "formula": "WSe2", "defect": "P on a site of Se", "symbol": "P_Se", "series": ["Atoms on a site of Se, in monolayer WSe₂ under 4% biaxial tension, with what is put in changing", "P_Se in monolayer WSe₂, with the biaxial strain changing"], "method": "Plane-wave PAW DFT in our DFT code, on a free-standing monolayer that repeats only in its plane, with no symmetry and no vibrations. r²SCAN+rVV10 made 58 rough relaxations in a cell of 48 sites at one k-point, from different sites, remade bonds, random moves and net spins, and from the lowest neutral shapes among 120 relaxations in the learned potential PET-MAD and in another. r²SCAN+rVV10 relaxed the lowest few at each charge in the main cell of 108 sites at Γ, and HSE06, which has no dispersion here, relaxed the lowest few of those, and each charge's shape at the next. r²SCAN+rVV10 also tried HSE06's lowest. rev-vdW-DF2 relaxed only r²SCAN+rVV10's lowest, or failing that HSE06's. Each of these three functionals has its own lattice, which is strained and held. Forces were brought under 0.025 eV/Å. The charges from −2 to +2 were tried. The screened hybrid is a single point on HSE06's structure. It is r²SCAN with a share of exact exchange that follows the sheet's calculated screening, from 6% at short range to 100% at long range. Spin–orbit coupling is only in the values that name it, which are single points with any moment along the normal. Each listed charge's lowest state in the main cell was tested by our DFT code's search for lower electronic states. A charged cell is corrected to a lone defect by our own form of the dielectric-slab correction (after Komsa and others, Phys. Rev. X 4, 031044), with r²SCAN+rVV10's static polarisabilities and the far atoms' potentials.", "lab_check_and_known_error": "This kind missed its lab check for levels, sites and ionisation energies, and passed it for the type of doping. The levels were measured by tunnelling in Mo and W dichalcogenides on substrates, while these sheets are free, and are themselves uncertain by 0.1 to 0.35 eV. With spin–orbit shifts added, HSE06's one-electron levels missed 21 measured depths by 0.30 eV on average (14% of the gap, against a mark of 10%), mostly by being shallower, and ordered 87% of clearly different pairs rightly. Its charge transition levels missed 12 by 0.29 eV (15%), the screened hybrid's by 0.27 (14%), and both ordered only 55% rightly. HSE06 had the measured type of doping in 24 of 26 cases, and the site, shape or spin in 10 of 14, some of them measured on thicker crystals, and two hosts' ionisation energies missed by 3% on average. Before doubtful measurements were set aside those were 25 of 29, 10 of 15 and, for three hosts, 6%. No formation energy was checked against a measurement. In r²SCAN+rVV10, and mostly in Mo and W dichalcogenides, a cell about twice as large moved formation energies and levels by 0.02 eV on average (under 1% of the mean energy or gap), though a shallow carrier's can move by 0.2. In that functional VASP repeated 49 formation energies to 0.02 eV on average (0.7% of their mean size), and 99 levels to under 0.01 eV (0.3% of the gap). In 59 cases from across this kind, a search with three times the starts found an HSE06 state that was over 0.1 eV lower (4% of a typical gap) at 10 of 195 charges, by up to 0.85 eV, though at none in a Mo or W dichalcogenide.", "definitions": "A defect counts as named while its guests stay near their sites and no other atom leaves its own by most of a bond. Other defects of the same atoms, such as swaps, weren't searched in full. Charge transition levels are thermodynamic, between the lowest shapes and spins found at each charge, and include the weakly screened energy of charging a sheet in vacuum. Of the band gaps, only the screened hybrid's and G₀W₀'s have that energy too, so a level just beyond another method's edge (a negative depth) can be inside a free sheet's gap. The screened hybrid's depths can be a few tenths of an eV too large, as its gap is mostly wider than G₀W₀'s and lacks spin–orbit coupling. A substrate or a dielectric would narrow the gap, and make donors and acceptors shallower. A carrier spreads over the cell if its mean weight on the outer half of the atoms is over 60% of that on all. A charge that is only such a carrier isn't counted, and a method that doesn't hold a charge has no value for its levels. A defect that is positive at mid-gap acts as a donor, and one that is negative as an acceptor, while a neutral one may still be a deep trap. There two charges are given where a level lies within 0.1 eV, and a neutral defect's spread carrier counts as given up. The screening length is 2π times the in-plane polarisability. One-electron levels are Kohn–Sham eigenvalues above that method's valence band, aligned by the far atoms with no charge correction. They're among the ten bands on either side of the last filled one, less those that spread over the cell. Without spin or spin–orbit coupling each holds two electrons. HSE06's solid reservoirs have r²SCAN+rVV10's cells, which are scaled to its own minimum unless they hold layers, chains or molecules. In a limit that is rich in one of the host's elements, the monolayer sets the other's, and no further compound is considered. A method in which the monolayer is unstable against its elements has no such limits. Heights count from the bent sheet, and nearest atoms are in Å from the defect's middle, with z along the normal. Moments are Hirshfeld's. A small v is a vacancy.", "notes": ["At the charge +2, r²SCAN+rVV10 didn't hold a further hole at the defect.", "At the charge -2, r²SCAN+rVV10 didn't hold a further electron at the defect.", "In the screened hybrid the charge +1 is stable over less than 0.15 eV, which is within the method's error."], "host_values": {"lattice_constants_Å": {"HSE06": [3.419], "r²SCAN+rVV10": [3.431], "rev-vdW-DF2": [3.437]}, "bonds_in_HSE06_Å": {"W–Se": [2.55]}, "band_gap_eV": {"HSE06": 1.49, "screened hybrid": 1.95, "r²SCAN+rVV10": 1.12, "rev-vdW-DF2": 1.09, "r²SCAN+rVV10 with spin–orbit coupling": 0.96}, "valence_band_from_the_vacuum_eV": {"HSE06": -5.59, "screened hybrid": -5.85, "r²SCAN+rVV10": -5.4, "rev-vdW-DF2": -5.42, "r²SCAN+rVV10 with spin–orbit coupling": -5.26}, "static_screening_length_in_r²SCAN+rVV10_Å": 47.7, "formation_energy_eV_per_formula_unit": {"HSE06": -1.8, "r²SCAN+rVV10": -1.48, "rev-vdW-DF2": -1.35}}, "formation_energy_when_neutral_eV": {"from black P and solid Se (P3_121)": {"HSE06": 1.45, "r²SCAN+rVV10": 1.36, "rev-vdW-DF2": 1.27}, "on the two limits": "They are lower bounds, since a guest's own compounds with the host's elements may form first, which can raise them by several eV.", "W-rich, with P from black P": {"HSE06": 0.54, "r²SCAN+rVV10": 0.62, "rev-vdW-DF2": 0.59}, "Se-rich, with P from black P": {"HSE06": 1.45, "r²SCAN+rVV10": 1.36, "rev-vdW-DF2": 1.27}}, "charge_with_the_Fermi_level_at_mid_gap": {"HSE06": "0 or -1", "screened hybrid": "0 or -1", "r²SCAN+rVV10": "0 or -1", "rev-vdW-DF2": "0 or -1"}, "charges_stable_within_the_gap": {"HSE06": [0, -1], "screened hybrid": [1, 0, -1]}, "charge_transition_levels": [{"transition": "(+1/0)", "from_the_vacuum_eV": {"HSE06": -5.81, "screened hybrid": -5.79, "r²SCAN+rVV10": -5.65, "rev-vdW-DF2": -5.65, "r²SCAN+rVV10 with spin–orbit coupling": -5.6}, "above_the_valence_band_eV": {"HSE06": -0.22, "screened hybrid": 0.06, "r²SCAN+rVV10": -0.25, "rev-vdW-DF2": -0.23, "r²SCAN+rVV10 with spin–orbit coupling": -0.34}, "below_the_conduction_band_eV": {"HSE06": 1.7, "screened hybrid": 1.9, "r²SCAN+rVV10": 1.37, "rev-vdW-DF2": 1.32, "r²SCAN+rVV10 with spin–orbit coupling": 1.3}}, {"transition": "(0/-1)", "from_the_vacuum_eV": {"HSE06": -4.86, "screened hybrid": -4.85, "r²SCAN+rVV10": -4.82, "rev-vdW-DF2": -4.87, "r²SCAN+rVV10 with spin–orbit coupling": -4.8}, "above_the_valence_band_eV": {"HSE06": 0.74, "screened hybrid": 0.99, "r²SCAN+rVV10": 0.58, "rev-vdW-DF2": 0.55, "r²SCAN+rVV10 with spin–orbit coupling": 0.46}, "below_the_conduction_band_eV": {"HSE06": 0.75, "screened hybrid": 0.96, "r²SCAN+rVV10": 0.54, "rev-vdW-DF2": 0.54, "r²SCAN+rVV10 with spin–orbit coupling": 0.5}}], "agreement_of_the_methods": "HSE06, r²SCAN+rVV10 and rev-vdW-DF2 agree on the sign of the formation energy from the elements, and span 0.18 eV, or 12% of the largest. HSE06, screened hybrid, r²SCAN+rVV10 and rev-vdW-DF2 agree on its charge at mid-gap, though a level lies close to there. From the vacuum, the 4 functionals' (+1/0) levels span 0.16 eV, or 11% of HSE06's gap. From the vacuum, the 4 functionals' (0/-1) levels span 0.05 eV, or 3% of HSE06's gap.", "states": [{"charge": 1, "method": "HSE06", "net_spin_μB": 0, "structure": "One P lies 0.37 Å inwards from a site of Se, with 3 W at 2.36 Å.", "Bader_charges_e": ["P -0.57"], "one_electron_levels_in_the_gap_eV": {"HSE06": ["0.39: empty, 50% on W, 27% on Se, 23% on P"], "r²SCAN+rVV10 with spin–orbit coupling": ["0.04 (×2): empty"]}, "charge_correction_eV": 0.68, "nearest_atoms": ["P 0.00 0.00 1.25", "W 0.00 -2.00 0.00", "W -1.73 1.00 0.00", "W 1.73 1.00 0.00", "Se 0.00 0.00 -1.65", "Se 1.73 -2.98 1.62", "Se 1.71 2.99 1.62", "Se -1.73 -2.98 1.62", "Se -1.71 2.99 1.62", "Se 3.45 -0.01 1.62", "Se -3.45 -0.01 1.62"]}, {"charge": 0, "method": "HSE06", "net_spin_μB": 1, "structure": "One P lies 0.25 Å inwards from a site of Se, with 3 W at 2.40 Å.", "largest_moments_μB": ["P 0.37", "W 0.09", "W 0.09", "W 0.09"], "Bader_charges_e": ["P -0.59"], "one_electron_levels_in_the_gap_eV": {"HSE06": ["0.72: down, empty, 44% on W, 31% on P, 25% on Se"], "r²SCAN+rVV10 with spin–orbit coupling": ["0.21: empty"]}, "nearest_atoms": ["P 0.00 0.00 1.36", "W 0.00 -1.98 -0.02", "W 1.71 0.99 -0.01", "W -1.71 0.99 -0.02", "Se 0.00 0.00 -1.67", "Se 1.72 -2.96 1.61", "Se -3.42 -0.01 1.61", "Se -1.70 2.96 1.61", "Se 3.42 -0.01 1.61", "Se -1.71 -2.96 1.61", "Se 1.70 2.96 1.61"]}, {"charge": -1, "method": "HSE06", "net_spin_μB": 0, "structure": "One P lies 0.10 Å inwards from a site of Se, with 3 W at 2.46 Å.", "Bader_charges_e": ["P -0.64"], "one_electron_levels_in_the_gap_eV": {"HSE06": ["0.20: filled, 57% on W, 28% on Se, 16% on P"], "r²SCAN+rVV10 with spin–orbit coupling": ["0.10 (×2): filled"]}, "charge_correction_eV": 0.71, "nearest_atoms": ["P 0.00 0.00 1.50", "W 0.00 -1.92 -0.03", "W 1.67 0.96 -0.03", "W -1.67 0.96 -0.03", "Se 0.00 0.00 -1.70", "Se -3.38 0.00 1.60", "Se -1.70 2.93 1.60", "Se 1.69 -2.93 1.59", "Se 1.69 2.93 1.60", "Se -1.69 -2.93 1.60", "Se 3.38 0.00 1.59"]}], "run_times": ["r²SCAN+rVV10 single point in our DFT code (48 atoms): 34 s on 4 vCPUs (Intel Xeon).", "r²SCAN+rVV10 rough relaxations of the search, up to eight in turn, in our DFT code, 14 runs (48 atoms): 26 to 1,435 s each on 4 vCPUs (AMD EPYC 9755).", "relaxations with a learned potential, and not DFT (48 atoms): 2 s on one shared H100.", "relaxations with the learned potential PET-MAD, and not DFT (48 atoms): 54 s on 16 vCPUs (Intel Xeon).", "r²SCAN+rVV10 single point in our DFT code, 5 runs (108 atoms): 66 to 139 s each on 16 vCPUs (AMD EPYC 9755, Intel Xeon, Intel Xeon 6975P-C).", "r²SCAN+rVV10 relaxation in our DFT code, 6 runs (108 atoms): 106 to 361 s each on 16 vCPUs (AMD EPYC 9755, Intel Xeon 6975P-C).", "HSE06 single point in our DFT code (108 atoms): 291 s on 16 vCPUs (AMD EPYC 9755).", "HSE06 relaxation in our DFT code, 5 runs (108 atoms): 14 to 25 s each on one H100.", "HSE06 search for a lower electronic state in our DFT code, 3 runs (108 atoms): 40 to 100 s each on one H100.", "r²SCAN+rVV10 search for a lower electronic state in our DFT code, 3 runs (108 atoms): 367 to 1,162 s each on 16 vCPUs (AMD EPYC 9755, Intel Xeon 6975P-C).", "screened hybrid single point in our DFT code (108 atoms): 25 s on one H100.", "screened hybrid single point with a search for a lower electronic state in our DFT code, 3 runs (108 atoms): 52 to 112 s each on one H100.", "rev-vdW-DF2 single point in our DFT code (108 atoms): 64 s on 16 vCPUs (Intel Xeon).", "rev-vdW-DF2 relaxation with a search for a lower electronic state in our DFT code, 3 runs (108 atoms): 65 to 241 s each on 16 vCPUs (AMD EPYC 9755, Intel Xeon 6975P-C).", "r²SCAN+rVV10 spin–orbit single point in our DFT code (108 atoms): 15 s on one H100.", "r²SCAN+rVV10 spin–orbit single point with a search for a lower electronic state in our DFT code, 3 runs (108 atoms): 21 to 42 s each on one H100."]}